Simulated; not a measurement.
{"formula": "Mg2HgSe3", "space_group": "Cc", "property": "point defect", "of": {"defect": "interstitial H"}, "method": {"name": "DD-RSH-CAM supercell at one k-point, with the atoms held where r²SCAN+rVV10 left them after a search in PBEsol, and corrected for its size", "program": "VASP 6.6.1, with our DFT code for the band gap and the permittivities, and pydefect 0.10.1 for the correction", "known_error": "Hydrogen's levels were 0.13 eV from measured ones on average in eight semiconductors."}, "notes": ["Charges from +1 to −1 were calculated, in a supercell of 48 atoms whose images lie 11.2 Å apart. There, at one mean-value k-point, away from Γ, VASP relaxed eleven defect structures with PBEsol, and then, with r²SCAN+rVV10, the best at each charge that the defect held. A relaxation stops, often at its first step in the second functional, once it is predicted to gain under 4 meV more in the first or 8 meV in the second, and that gain is counted. One that runs out of steps may have up to 50 meV left. The size correction (after Kumagai and Oba) uses a static permittivity of 9.6 to 10.8 by axis.", "VASP then ran DD-RSH-CAM on four of the defect's structures and on the perfect cell, with the atoms held. Those are the states that were stable in r²SCAN or might become so, and the hybrid hasn't tested any other charge. The valence-band top is the perfect cell's highest level, moved by r²SCAN's step from its k-point to the true top, and the gap of 2.8 eV is DD-RSH-CAM's by our DFT code. These values leave out spin–orbit coupling, which narrows the ground state's gap by 0.10 eV. DD-RSH-CAM's share of exact exchange falls from 100% at short range to 18% at long range, which is the inverse of the crystal's electronic permittivity, and is half way between at 0.4 Å.", "Only its likeliest places were calculated, so a lower one may have been missed. Only the nearest neighbours are listed, so longer bonds may be left out.", "The remaining notes are on the crystal's structure and ground state.", "The gap in r²SCAN+rVV10 is typically 20 to 30% too narrow, by our tests."], "values": {"host_band_gap_eV": 2.83, "stable_charges": [1, -1], "transition_levels": [{"charges": "+1/-1", "above_valence_band_eV": 2.3, "below_conduction_band_eV": 0.53}]}, "structure": {"cell": {"a": 7.337, "b": 12.709, "c": 7.361, "beta": 109.6}, "sites": [["Mg", "4a", 0, 0.0821, 0], ["Mg", "4a", 0.0043, 0.2491, 0.5003], ["Hg", "4a", 0.0036, 0.4137, -0.0001], ["Se", "4a", 0.3707, 0.0876, 0.116], ["Se", "4a", 0.3745, 0.2571, 0.6309], ["Se", "4a", 0.3896, 0.4161, 0.1309]], "relaxed_in": "r²SCAN+rVV10", "starting_structure": "a calculated one from the Alexandria database"}, "ground_state": {"method": "r²SCAN+rVV10", "program": "our DFT code", "energy_above_hull_meV_per_atom": 33, "magnetic_order": "none"}, "notes_on_the_results": {"notes": ["As the Fermi level rises through the gap, the defect's charge goes from +1 to −1. (+1/−1) lies 2.30 eV above the valence-band top and 0.53 eV below the conduction-band bottom. It takes more than one electron at once (negative U), and there the charge 0 lies 0.50 eV higher by a hydrogen-like estimate.", "Counting from the valence-band top, the study from r²SCAN+rVV10's energies, in HSE06's gap of 2.2 eV, has (+1/−1) at 1.75 eV. That puts (+1/−1) 0.45 eV below HSE06's conduction-band bottom.", "At a charge of +1, it has 1 Se at 1.45 Å. At a charge of −1, it has 3 Mg at 1.98 to 2.05 Å."]}, "run_times": {"this_property": ["Our DFT code, r²SCAN DFPT permittivity and Born charges with their ground state (12 atoms, 60 k-points, further k-points of its own for the field's response): 81 s on 16 vCPUs (AMD EPYC).", "Our DFT code, RPA@r²SCAN dielectric matrix at one q-point with its ground state (12 atoms, 3 k-points, 1,349 empty bands, 150 eV screening cutoff): 56 s on 16 vCPUs (AMD EPYC).", "Our DFT code, DD-RSH-CAM single point (12 atoms, 3×3×3 k-mesh): 1.9 min on 16 vCPUs (AMD EPYC).", "Our DFT code, DD-RSH-CAM's screened stand-in single point with band energies (12 atoms, 3×3×3 k-mesh, bands at 2 k-points): 2.4 min on 16 vCPUs (AMD EPYC).", "Our DFT code, r²SCAN single point, 2 runs (12 atoms): 9 s (3×3×3 k-mesh) and 46 s (5×5×5 k-mesh) on 4 vCPUs.", "Our DFT code, r²SCAN single point with band energies, 2 runs (12 atoms, 3×3×3 k-mesh): 12 s (bands at 13 k-points) and 52 s (bands at 78 k-points) on 4 vCPUs.", "Our DFT code, HSE06 single point with band energies (12 atoms, 3×3×3 k-mesh, bands at 2 k-points): 83 s on 16 vCPUs (AMD EPYC).", "Our DFT code, r²SCAN single point with band energies (12 atoms, 4×4×4 k-mesh, bands at 4 k-points): 14 s on 4 vCPUs (AMD EPYC 9R45).", "Our DFT code, r²SCAN DFPT Γ-point phonons, permittivity and Born charges with their ground state (12 atoms, 60 k-points, further k-points of its own for the field's response): 4.9 min on 4 vCPUs (AMD EPYC 9R45).", "pydefect, finite-size charge corrections, 16 runs: 1 to 3 s each on 4 vCPUs, summing to 31 s.", "Its runs, timed or not, include those on the perfect crystal, and the semilocal search for the defect's structures."]}}